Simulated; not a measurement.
{"formula": "Sc3Zn3In2", "space_group": "Cmcm", "property": "magnetic ground state among collinear orders", "method": {"name": "r²SCAN", "program": "dft", "known_error": "On metals with no moment on V to Ni or in an f shell in our tests, it told rightly whether a magnet has a net moment or is an antiferromagnet in 4 of 7, gave moments to 7 of 18 that have no magnetic order, and made weak magnets' moments several times too large. Its competing phases and elements may have used any of our builds. Put on one zero, their energies agreed within 0.13 meV per atom in nine of ten, but about one magnetic run in fifty ended in another state."}, "notes": ["The moments are spins alone, and a site's is that within a sphere whose radius is about 0.4 of its atom's shortest bond.", "A label such as Sc1 counts that element's sites, in the structure's order.", "The polarisation is averaged over about 0.1 eV."], "caution": "Some of these results are doubtful; see the notes after them.", "values": {"magnetic_order": "ferromagnetic", "kind_of_order_is_decided_in_this_method": false, "net_moment_μB_per_formula_unit": 0.59, "magnetisation_T": 0.043, "site_moments_μB": {"Sc1": 0.13, "Sc2": 0.09}, "spin_polarisation_at_fermi_level_percent": 21, "list_of_orders": [{"order": "parallel spins", "energy_meV_per_magnetic_atom": 0}, {"order": "no moments", "energy_meV_per_magnetic_atom": 2.4}]}, "structure": {"cell": {"a": 4.258, "b": 10.801, "c": 13.922}, "sites": [["Sc", "4c", 0, 0.1503, 0.25], ["Sc", "8f", 0, 0.4327, 0.118], ["Zn", "4c", 0, 0.8757, 0.25], ["Zn", "8f", 0, 0.0947, 0.0443], ["In", "8f", 0, 0.2802, 0.5963]], "relaxed_in": "r²SCAN", "starting_structure": "a calculated one from the Alexandria database"}, "ground_state": {"method": "r²SCAN", "program": "dft", "energy_above_hull_meV_per_atom": 91}, "notes_on_the_results": {"notes": ["By their coarse meshes of k-points, the list's energies can be several meV off.", "The magnetic order is undecided, since the lowest states are too close to rank with confidence. One of them has no moments, and the values are for another. DFT often gives a metal weak moments that the real one lacks, so this one's may not be real.", "No state is clearly lower than this one, of those found from eight collinear starts. The list's distances and energies, per Sc, are from rougher runs with fewer k-points, on the structure relaxed from parallel spins. With the two compared states relaxed and with the full k-points, the best other state lies 3.2 meV per Sc higher. One rougher run, whose opposed spins are slight within the atomic spheres, ended 0.4 meV per Sc below parallel spins, and isn't counted among the other states."]}}